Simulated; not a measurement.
{"formula": "BaCoS2", "space_group": "P2_1/m", "property": "refractive index and optical absorption", "method": {"name": "r²SCAN by independent particles, moved to HSE06's gap, without excitons, local fields, phonons or spin–orbit coupling", "program": "dft", "known_error": "We have no test on magnets, and in our tests on 54 other crystals with direct gaps over 1.2 eV, it missed the refractive index measured below the gap by 3% on average."}, "notes": ["HSE06 can open a false gap in a magnetic chalcogenide, pnictide or intermetallic compound of V, Cr, Fe, Co or Ni that is really a metal, or make a real gap far too wide: in one of our tests three times the measured one.", "The onsets share the error of HSE06's gap. In our tests on 44 magnetic insulators of 3d metals, HSE06 missed the measured gap, mostly an edge of absorption, by 0.7 eV on average, and was usually too wide.", "The remaining notes are on the crystal's structure and ground state.", "r²SCAN's large moments can open a gap in a chalcogenide or pnictide of Fe, Co or Ni that is really a metal, as FeSe is, though a real gap may also be over twice as wide.", "r²SCAN can choose the wrong magnetic order, or give one to a crystal that really has none."], "caution": "Some of these results are doubtful; see the notes after them.", "structure": {"cell": {"a": 4.764, "b": 4.343, "c": 8.952, "beta": 90.95}, "sites": [["Ba", "2e", 0.2345, 0.25, 0.3038], ["Co", "2e", 0.2757, 0.25, 0.91], ["S", "2e", 0.2524, 0.25, 0.6548], ["S", "2e", 0.7546, 0.25, 0.9821]], "relaxed_in": "r²SCAN", "starting_structure": "a measured one from the Crystallography Open Database"}, "values": {"refractive_index_at_long_wavelengths": 2.59, "electronic_permittivity": 6.7, "refractive_index_at_589_nm": 3.15, "refractive_index_at_589_nm_by_polarisation": {"nearly perpendicular to the ab plane": 2.67, "at 8° from a": 3.04, "at 9° from b": 3.66}, "birefringence_at_long_wavelengths": 0.35, "birefringence_at_589_nm": 0.995, "abbe_number": null, "onset_of_direct_absorption_at_1_per_μm_eV": 2.23, "onset_above_band_gap_eV": 0.1, "onset_of_direct_absorption_at_10_per_μm_eV": 2.28, "direct_absorption_at_589_nm_per_μm": 0, "efficiency_of_an_ideal_solar_cell_0.5_μm_thick_by_direct_absorption_percent": 16.8}, "ground_state": {"method": "r²SCAN", "program": "dft", "energy_above_hull_meV_per_atom": 53, "magnetic_order": "antiferromagnetic"}, "notes_on_the_results": {"notes": ["Every transition is moved up by 1.50 eV, which makes the least direct gap 2.23 eV, as in HSE06. The band gap in HSE06 is 2.13 eV, and without phonons nothing is absorbed between the two.", "The transition across r²SCAN's least direct gap is weak: its Kane energy 2|p|²/m is 0.03 eV, as a mean over polarisations. No transition at that point up to 3.0 eV higher has a mean Kane energy of 1 eV. But absorption is strong just above that gap, so the transition across the least direct gap doesn't describe the edge.", "The polarisations' onsets lie close together: their spread, from where one reaches 1 per μm to where all do, is 0.05 eV.", "Up to 9 eV, the mean ε₂, smoothed, has peaks of 6.2 at 2.7 eV, 4.7 at 3.9 eV and 6.5 at 8.2 eV.", "The mean index rises by 0.1887 from 656 to 486 nm, for an Abbe number of 11.4, which doesn't count, since the crystal absorbs at or near those wavelengths.", "Sunlight (AM1.5G) offers 11.9 mA/cm² above the band gap of 2.13 eV, of which a film 500 nm thick on a mirror, with no reflection at its front, absorbs 10.0 by direct transitions. With only the radiative loss of a perfect absorber with that gap, a film's efficiency would be 16.8%. That is as uncertain as the absorption near the edge.", "The shift exceeds the gap that it corrects, so the strength of the absorption near the edge is uncertain. Where that absorption is strong, the index is uncertain too, even at long wavelengths. In a magnet one shift for all transitions is crude, and those within an ion's own shell, which colour many such crystals, are missing.", "The remaining notes are on the crystal's structure and ground state.", "The crystal's relaxation began in space group Cmme with 8 atoms in the primitive cell, and didn't keep that symmetry.", "Against the structure on which the magnetic orders were first compared, the lowest one's relaxation strains the crystal by up to 6.0% and shifts atoms by up to 0.16 Å."]}, "run_times": {"this_property": ["HSE06 single point with band energies (16 atoms, 20 k-points, bands at 3 k-points, spin-polarised): 11 min on 16 vCPUs (AMD EPYC).", "r²SCAN single point with independent-particle optics, 2 runs (16 atoms, 108 k-points, spin-polarised): 68 s (1 k-point for the optics, 64 empty bands) and 18 min (109 empty bands) on 16 vCPUs (AMD EPYC).", "Together these used 8.1 vCPU-hours."]}}